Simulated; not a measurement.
{"formula": "Pb6AmF15", "space_group": "R3m", "property": "magnetic ordering temperature, exchange couplings and magnons", "method": {"name": "r²SCAN fit to collinear orders' energies, with a classical Monte Carlo", "program": "The DFT code and UppASD 6.0.2", "known_error": "Our tests had too few crystals with such spins to give its error."}, "notes": ["These values belong to the calculated collinear order, which may well not be the real one, and another order would have others.", "The couplings are from the energies of collinear orders, with the relaxed crystal held. 6 runs were made, in cells of up to 44 atoms. The k-meshes have 24 to 49 points.", "The Curie–Weiss temperature is much rougher than an ordering temperature, and can have the wrong sign where couplings compete.", "With the same couplings, quantum spins S would have mean-field and Curie–Weiss temperatures (S + 1)/S times as large as these classical ones.", "The remaining notes are on the crystal's structure and ground state.", "Nearly all the compounds of Am from which the hull is built are copies of like elements' compounds, so a missing competing phase is likelier than usual.", "A partly filled 5f shell has several states in r²SCAN, and a calculation can end in one that is up to 0.1 eV per atom above the lowest, with another gap and another ranking of the magnetic orders. In our tests against measurement, r²SCAN bound trivalent americium too weakly, by about 0.8 eV for each Am atom, and tetravalent by 0.4. So it can make americium divalent where it really isn't.", "The ground state's moments on americium are the spins alone, without the orbital moments that spin–orbit coupling brings. In trivalent americium, the usual kind, the orbital moment cancels the spin, so americium may really have no moment.", "r²SCAN puts the filled 5f levels of americium too high and the empty ones too low, so the real gap may be much wider than r²SCAN's, as it was by 1.5 to 2 eV in our tests of three dioxides.", "With spin–orbit coupling a gap in r²SCAN is usually too narrow, so it needn't be nearer the real one than the gap without.", "r²SCAN can choose the wrong magnetic order, or give one to a crystal that really has none."], "caution": "Some of these results are doubtful; see the notes after them.", "structure": {"cell": {"a": 4.141, "c": 72.245}, "sites": [["Pb", "3a", 0, 0, 0], ["Pb", "3a", 0, 0, 0.141], ["Pb", "3a", 0, 0, 0.2848], ["Pb", "3a", 0, 0, 0.4266], ["Pb", "3a", 0, 0, 0.5704], ["Pb", "3a", 0, 0, 0.8558], ["Am", "3a", 0, 0, 0.7154], ["F", "3a", 0, 0, 0.033], ["F", "3a", 0, 0, 0.0664], ["F", "3a", 0, 0, 0.1069], ["F", "3a", 0, 0, 0.1776], ["F", "3a", 0, 0, 0.2499], ["F", "3a", 0, 0, 0.3223], ["F", "3a", 0, 0, 0.3837], ["F", "3a", 0, 0, 0.4617], ["F", "3a", 0, 0, 0.5351], ["F", "3a", 0, 0, 0.6062], ["F", "3a", 0, 0, 0.6818], ["F", "3a", 0, 0, 0.7487], ["F", "3a", 0, 0, 0.8201], ["F", "3a", 0, 0, 0.8919], ["F", "3a", 0, 0, 0.9636]], "relaxed_in": "r²SCAN", "starting_structure": "a guess, made by putting other elements into another crystal's structure, with its cell estimated from like compounds, by learned potentials and a fit to DFT's volumes"}, "values": {"curie_temperature_K": null}, "ground_state": {"method": "r²SCAN", "program": "dft", "energy_above_hull_meV_per_atom": 23, "magnetic_order": "ferromagnetic", "kind_of_order_is_decided_in_this_method": false}, "notes_on_the_results": {"notes": ["Because of the f moments of Am, none of the figures below is given as a value.", "They are fitted to E = −Σ J e·e over pairs of unit vectors, so a positive J favours parallel spins. There are 2 couplings, out to 24.2 Å, which take in those of longer bonds. Of the couplings, 1 is too small to tell from none, and taken as none. The fit has no separate term for 2 bonds within that reach, the shortest at 7.17 Å, so their couplings are either missing or taken in by others. The fit misses the energies by 0.00 meV per spin, where those energies span 2.9 meV per spin. The spins are Am 6.0 μB, by the orders' net moments. Spin–orbit coupling is left out, and the functional describes the f moments of Am badly, so what follows may be far from the truth.", "The chief couplings in meV, each with the first atom's number of such neighbours: Am–Am +0.72 (6 at 4.14 Å).", "All of one atom's couplings add up to: Am +4.31 meV.", "In the model this order is stable against every small turn, so no spiral, canting or other order lies lower.", "In a classical Monte Carlo (UppASD) it orders at 8.1 K, against 17 K in mean field. In one direction its order has next to no stiffness, since its layers or chains are hardly coupled or since couplings cancel, and a lone layer or chain of such spins never quite orders. So the Monte Carlo's figure is only an estimate: the temperature at which the order spreads across the finite sample that was simulated, or across one of its layers. Whether and where the real crystal orders would depend on its anisotropy and on quantum fluctuations, which are left out. The Curie–Weiss temperature is +17 K for these classical spins.", "Magnons, by UppASD's linear spin-wave theory without anisotropy: their band is 2.2 meV wide, and some spins twist almost freely, at least in one direction, so no stiffness is given for the long waves.", "The remaining notes are on the crystal's structure and ground state.", "The crystal's relaxation began in space group Cm with 22 atoms in the primitive cell, and ended within 0.03 Å of the higher symmetry of space group R3m.", "The magnetic order is undecided, since the lowest states are too close to rank with confidence."]}, "run_times": {"this_property": ["r²SCAN single point, 6 runs (44 atoms, spin-polarised): from 82 s (24 k-points) to 8.4 min (49 k-points) on 16 vCPUs (Intel Xeon), summing to 25 min.", "UppASD, classical Heisenberg Monte Carlo temperature scan with the model's ground state and spin waves (1 spin and 3 couplings per cell, supercells of some thousands of spins): 30 s on 16 vCPUs (Intel Xeon).", "Together these used 6.8 vCPU-hours."]}}